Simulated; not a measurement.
{"formula": "BaMn2O(PO4)2", "space_group": "C2", "property": "relaxed structure and formation energy", "method": {"name": "r²SCAN+U (U = 1.7 eV on Mn)", "program": "dft", "known_error": "On oxides and halides with a U in our tests, it missed measured formation enthalpies by 0.03 eV per atom and volumes by 1% on average. Its competing phases and elements may have used one too. Put on one zero, their energies agreed within 0.13 meV per atom in nine of ten, but about one magnetic run in fifty ended in another state."}, "notes": ["A learned potential took the relaxation's first steps, and DFT finished it. No distortion of lower symmetry was looked for, except any that an order of spins or orbitals brings, so the crystal may be unstable against one.", "The hull is built from a list of measured and predicted phases of these elements, in the same method. Most of those were relaxed by a learned potential and then loosely by DFT, which in a few left the potential's cell as it was.", "The energies of the metals with a U, and of O₂, F₂ and Cl₂, each have a shift that is fitted to measured formation enthalpies.", "A label such as O1 counts that element's sites, in the structure's order.", "The formation energy is relative to bcc Ba, Mn's fitted energy, black P (measured enthalpies usually start from red P or else from white P, which lies higher) and O₂'s fitted energy.", "Our list of phases has no other structure of this formula, so none was compared.", "In our tests on oxides, the gap in r²SCAN with a U missed measured ones by 0.5 eV on average, and was about as often too wide as too narrow.", "r²SCAN+U can choose the wrong magnetic order, or give one to a crystal that really has none."], "caution": "Some of these results are doubtful; see the notes after them.", "values": {"formation_energy_eV_per_atom": -2.566, "energy_above_hull_meV_per_atom": 30, "band_gap_eV": 1.77, "gap_is_direct": false, "least_direct_gap_eV": 1.79, "density_g_per_cm3": 4.03, "volume_Å3_per_atom": 13.33, "magnetic_order": "ferromagnetic", "kind_of_order_is_decided_in_this_method": false, "net_moment_μB_per_formula_unit": 8.0, "dimensions_of_bonding": 3, "is_polar": true, "nearest_neighbours_Å": {"P–O": 1.51, "Mn–O": 1.81, "Ba–O": 2.74}, "neighbours": {"Ba": "10 O (8 at 2.74 to 2.90 and 2 at 3.30 Å) [2 more O at 3.86 Å]", "Mn": "5 O at 1.81 to 2.17 Å [1 more O at 2.78 Å]", "P": "4 O at 1.51 to 1.57 Å", "O1": "2 Mn at 1.81 Å (121° apart)", "O2": "1 P at 1.56 Å, 1 Mn at 1.98 Å (P–O–Mn 120°) and 2 Ba at 2.85 and 3.30 Å", "O3": "1 P at 1.57 Å and 2 Mn at 1.99 and 2.17 Å", "O4": "1 P at 1.54 Å, 1 Mn at 1.96 Å (P–O–Mn 131°) and 1 Ba at 2.90 Å", "O5": "1 P at 1.51 Å and 2 Ba at 2.74 and 2.90 Å"}, "shortest_distances_of_other_pairs_Å": {"Mn–Mn": 3.15, "Ba–P": 3.46}, "lowest_mixture_of_other_formulas": [{"formula": "BaMn3(PO4)3", "space_group": "Imma", "share_of_atoms": 0.505, "formation_energy_eV_per_atom": -2.614, "structure_is_from": "the Materials Project"}, {"formula": "BaMn(PO4)2", "space_group": "C2/m", "share_of_atoms": 0.279, "formation_energy_eV_per_atom": -2.631, "structure_is_from": "OQMD"}, {"formula": "BaMn8O16", "space_group": "P-1", "share_of_atoms": 0.125, "formation_energy_eV_per_atom": -2.064, "structure_is_by_analogy": true}, {"formula": "Ba2P2O7", "space_group": "Pnma", "share_of_atoms": 0.091, "formation_energy_eV_per_atom": -3.112, "structure_is_from": "the Materials Project"}], "energy_above_that_mixture_meV_per_atom": 30}, "structure": {"cell": {"a": 8.942, "b": 4.941, "c": 8.478, "beta": 94.84}, "sites": [["Ba", "2a", 0, 0, 0], ["Mn", "4c", 0.1456, 0.4986, 0.6187], ["P", "4c", 0.1659, 0.4821, 0.2549], ["O", "2b", 0, 0.6779, 0.5], ["O", "4c", 0.0061, 0.4435, 0.7853], ["O", "4c", 0.2126, 0.3465, 0.4185], ["O", "4c", 0.2009, 0.787, 0.2568], ["O", "4c", 0.2527, 0.8309, 0.8671]], "relaxed_in": "r²SCAN+U (U = 1.7 eV on Mn)", "before_relaxation": {"source": "a calculated one from the Materials Project", "space_group": "C2", "cell": {"a": 9.149, "b": 5.087, "c": 8.399, "beta": 97.19}, "sites": [["Ba", "2a", 0, 0, 0], ["Mn", "4c", 0.1443, 0.532, 0.6315], ["P", "4c", 0.1675, 0.4938, 0.2615], ["O", "2b", 0, 0.7161, 0.5], ["O", "4c", 0.0008, 0.4618, 0.7993], ["O", "4c", 0.2012, 0.3719, 0.434], ["O", "4c", 0.2066, 0.7894, 0.2477], ["O", "4c", 0.2408, 0.8212, 0.8393]]}}, "notes_on_the_results": {"notes": ["Through its 10 O, Ba shares edges with 2 Ba and 4 P, and corners with 4 Ba, 6 Mn and 2 P. Through its 5 O, Mn shares corners with 3 Ba, 3 Mn (Mn–O–Mn 121 to 130°) and 4 P. Through its 4 O, P shares edges with 2 Ba, and corners with 1 Ba and 4 Mn.", "The magnetic order is undecided, since the lowest states are too close to rank with confidence.", "Occupations of the d shells' natural orbitals, out of 1 for each spin, with U = 1.7 eV on Mn: Mn, majority 0.99 × 3, 0.98, 0.49 and minority 0.24, 0.10, 0.09, 0.07, 0.06.", "The electrons with a U may settle in several states, and this is the lowest that a search found in this cell.", "The band gap is indirect, from the zone-boundary point k = (1, 0, −0.5) to a point near k = (0.93, 0.31, −0.01). Both edges of the gap belong to the majority spin. The least direct gap within one spin lies at a point near k = (1, 0.14, 0). Here k is in the reciprocal axes of the conventional cell."]}, "run_times": {"relaxation_and_ground_state": ["r²SCAN+U single point, 9 runs (14 atoms, spin-polarised): from 12 s (30 k-points, light settings) to 23 s (64 k-points, light settings) on 4 vCPUs (AMD EPYC), summing to 2.8 min.", "r²SCAN+U single point, 13 runs (spin-polarised): from 11 s (28 atoms, 24 k-points, light settings) to 2.0 min (56 atoms, 64 k-points) on 16 vCPUs (AMD EPYC), summing to 5.5 min.", "r²SCAN+U search for the lowest filling of the orbitals, 2 runs (14 atoms, 18 k-points, spin-polarised, light settings): 13 to 14 s each on 4 vCPUs (AMD EPYC).", "r²SCAN+U relaxation (14 atoms, 48 k-points, spin-polarised, 10 steps): 24 s on 16 vCPUs (AMD EPYC).", "r²SCAN+U single point with band energies, 2 runs (14 atoms, 256 k-points, spin-polarised): 25 s (bands at 46 k-points) and 42 s (bands at 107 k-points) on 16 vCPUs (AMD EPYC).", "Together these used 2.1 vCPU-hours."]}}